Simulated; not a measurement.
{"formula": "LaPt4CuGa2", "space_group": "R-3m", "property": "Bader charges", "method": {"name": "r²SCAN, with Bader's analysis of the density", "program": "our DFT code", "known_error": "In our tests on over 100 crystals, our DFT code's and VASP's mean charges of an element differed by 0.01 e in the median, and by about 0.3 e at most, in perchlorates, where our DFT code's match a calculation with all the electrons."}, "notes": ["Sites are numbered by element in the order of the structure's list, and are given only where an element's atoms differ by 0.05 e or more.", "A Bader charge is not an oxidation state: in a salt it's usually smaller, and in an alloy it also counts how the atoms share the space.", "Our own script averages the atoms' charges, and gives any maximum of the density on a bond between two like atoms of a non-metal or metalloid to those atoms.", "Electrons between the atoms, as in an electride, count as an atom's unless the density has a maximum there.", "The values leave out spin–orbit coupling."], "structure": {"cell": {"a": 4.251, "c": 26.755}, "sites": [["La", "3a", 0, 0, 0], ["Pt", "6c", 0, 0, 0.1345], ["Pt", "6c", 0, 0, 0.4056], ["Cu", "3b", 0, 0, 0.5], ["Ga", "6c", 0, 0, 0.2364]], "relaxed_in": "r²SCAN", "starting_structure": "a calculated one from the Alexandria database"}, "values": {"mean_charges_e": {"La": 1.67, "Pt": -0.89, "Cu": 0.38, "Ga": 0.76}, "charges_of_unlike_sites_e": {"Pt1": -0.62, "Pt2": -1.17}, "mean_basin_volumes_Å3": {"La": 21.3, "Pt": 21.1, "Cu": 9.7, "Ga": 12.0}}, "ground_state": {"method": "r²SCAN", "program": "our DFT code", "energy_above_hull_meV_per_atom": 62, "magnetic_order": "none"}, "run_times": {"this_property": ["Our DFT code, r²SCAN single point with Bader charges (8 atoms, 722 k-points): 19 s on 4 vCPUs (AMD EPYC)."]}}